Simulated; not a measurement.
{"formula": "C22H18CuLu2N2O18", "space_group": "P-1", "property": "orbital make-up of the electronic states", "method": {"name": "r²SCAN+rVV10, with Löwdin's projections of the states", "program": "our DFT code", "known_error": "In our tests on 61 crystals, our DFT code and VASP agreed within 0.05 eV on a centre and 1 point on a share nine times in ten, but another choice of orbitals often changes a share by 10 to 60% of itself, and typically moves a centre by 0.1 eV, or by 0.3 for an early metal's d and 0.7 for a metal's p."}, "notes": ["Our DFT code projects the states on free atoms' orbitals, made orthogonal by Löwdin's method, and our own script averages over energy, so counts and shares are approximate.", "A shell's centre is the mean energy of the middle 80% of its filled states, over all its element's atoms, and its marks are the means around their 10% and 90% points. Its count includes its share of the bonds, so a formally empty shell has one too.", "What a shell has below the lowest energy that is counted, as in the 2s bands of N, O and F, is left out, so its count can be short.", "Energies are from the valence-band top, and states are counted down to −12 eV. A shell may have gaps between its marks, so its centre is a mean and needn't be a level. Weight in a distant band can pull a mark far out, and the centre too.", "The shares of the highest filled and the lowest empty state are means over any states that are degenerate with them. Those within 0.3 eV can differ, since a flatter band nearby can outweigh that state.", "The rest of the states lies in shells that aren't named, such as most elements' outer s, or in no orbital, as between the atoms. Most metals' empty p shells aren't projected on, so their neighbours' counts and shares take in part of that weight.", "The d shell of Lu is wide enough to take in part of the neighbours' states, so its weight in the filled states can be too high.", "r²SCAN puts Lu's filled 4f levels too high, so their centre is too shallow.", "These states are calculated without spin–orbit coupling, which would split Lu 4f.", "The remaining notes are on the crystal's structure and ground state.", "r²SCAN binds monovalent Cu in oxides too weakly against divalent Cu and the metal, by about 0.1 eV for each Cu atom in our test against measurement. So it makes Cu₂O unstable against CuO and Cu, though the real one is stable.", "Without a U, the gap in r²SCAN+rVV10 of a compound with moments on an open d shell can be several times too narrow.", "r²SCAN+rVV10 can choose the wrong magnetic order, or give one to a crystal that really has none."], "caution": "The crystal's structure or ground state is in some doubt; see the notes after the results.", "values": {"filled_shells": {"N 2p": {"electrons_per_atom": 3.4, "centre_eV": -5.18, "lower_mark_eV": -9.0, "upper_mark_eV": -2.0}, "H 1s": {"electrons_per_atom": 0.6, "centre_eV": -5.86, "lower_mark_eV": -9.2, "upper_mark_eV": -3.2}, "Lu 5d": {"electrons_per_atom": 1.2, "centre_eV": -4.74, "lower_mark_eV": -8.2, "upper_mark_eV": -1.7}, "Lu 4f": {"electrons_per_atom": 14.0, "centre_eV": -2.71, "lower_mark_eV": -2.9, "upper_mark_eV": -2.3}, "Cu 3d": {"electrons_per_atom": 9.2, "centre_eV": -2.14, "lower_mark_eV": -4.6, "upper_mark_eV": -0.6}, "C 2p": {"electrons_per_atom": 2.3, "centre_eV": -5.55, "lower_mark_eV": -9.1, "upper_mark_eV": -2.0}, "O 2p": {"electrons_per_atom": 4.7, "centre_eV": -3.91, "lower_mark_eV": -7.8, "upper_mark_eV": -1.4}}, "shares_within_0.3_eV_of_the_valence_band_top_percent": {"Cu 3d": 34, "O 2p": 33, "N 2p": 18, "C 2p": 5, "H 1s": 1, "the rest": 9}, "shares_within_0.3_eV_of_the_conduction_band_bottom_percent": {"Cu 3d": 59, "O 2p": 17, "N 2p": 11, "C 2p": 3, "H 1s": 1, "the rest": 8}, "shares_of_the_highest_filled_state_percent": {"Cu 3d": 33, "O 2p": 32, "N 2p": 20, "C 2p": 5, "H 1s": 1, "the rest": 9}, "shares_of_the_lowest_empty_state_percent": {"Cu 3d": 60, "O 2p": 17, "N 2p": 11, "C 2p": 3, "H 1s": 1, "the rest": 9}, "other_spins_edge_below_the_valence_band_top_eV": 0.34, "other_spins_edge_above_the_conduction_band_bottom_eV": 0.55, "top_and_bottom_have_opposite_spins": true}, "structure": {"cell": {"a": 6.441, "b": 7.844, "c": 12.94, "alpha": 102.75, "beta": 91.58, "gamma": 101.37}, "sites": [["N", "2i", 0.2158, 0.8909, 0.0504], ["H", "2i", 0.0033, 0.9457, 0.3653], ["H", "2i", 0.0799, 0.6302, 0.9804], ["H", "2i", 0.1083, 0.2247, 0.2963], ["H", "2i", 0.1444, 0.8242, 0.2715], ["H", "2i", 0.1585, 0.2982, 0.4211], ["H", "2i", 0.2175, 0.8918, 0.5152], ["H", "2i", 0.3802, 0.9946, 0.4275], ["H", "2i", 0.3271, 0.2722, 0.8338], ["H", "2i", 0.3647, 0.5113, 0.0613], ["Lu", "2i", 0.4283, 0.5751, 0.6475], ["Cu", "1a", 0, 0, 0], ["C", "2i", 0.0869, 0.8349, 0.3505], ["C", "2i", 0.0734, 0.3322, 0.6487], ["C", "2i", 0.2124, 0.7166, 0.0319], ["C", "2i", 0.2707, 0.873, 0.4351], ["C", "2i", 0.2702, 0.9173, 0.7745], ["C", "2i", 0.3518, 0.1997, 0.1193], ["C", "2i", 0.3733, 0.6535, 0.0746], ["C", "2i", 0.3743, 0.0107, 0.1123], ["C", "2i", 0.3884, 0.7226, 0.4151], ["C", "2i", 0.4559, 0.0422, 0.8437], ["C", "2i", 0.4574, 0.2252, 0.8653], ["O", "2i", 0.0893, 0.9222, 0.8045], ["O", "2i", 0.1367, 0.3626, 0.5603], ["O", "2i", 0.153, 0.4391, 0.7342], ["O", "2i", 0.2038, 0.2206, 0.0598], ["O", "2i", 0.2215, 0.2863, 0.3525], ["O", "2i", 0.3087, 0.8243, 0.6864], ["O", "2i", 0.4491, 0.671, 0.3244], ["O", "2i", 0.4235, 0.6424, 0.4875], ["O", "2i", 0.4779, 0.3269, 0.1787]], "relaxed_in": "r²SCAN+rVV10", "starting_structure": "a measured one from the Crystallography Open Database"}, "ground_state": {"method": "r²SCAN+rVV10", "program": "our DFT code", "energy_above_hull_meV_per_atom": 154, "magnetic_order": "ferromagnetic", "kind_of_order_is_decided_in_this_method": false}, "notes_on_the_results": {"notes": ["The remaining notes are on the crystal's structure and ground state.", "The magnetic order is undecided, since the lowest states are too close to rank with confidence.", "The gap depends on the order: in r²SCAN+rVV10 and on the same k-points, another state, with opposed spins and no net moment, has a gap that is 0.06 eV wider."]}, "run_times": {"this_property": ["Our DFT code, r²SCAN+rVV10 single point with density of states (63 atoms, 48 k-points, 360-point k-mesh for the density of states, spin-polarised): 8.7 min on 16 vCPUs (AMD EPYC)."]}}